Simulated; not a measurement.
{"formula": "Cs2Ag2ZrTe4", "space_group": "C222", "property": "large polarons", "method": {"name": "r²SCAN+rVV10, by Fröhlich's model and Feynman's solution of it, from the band masses, the Born charges and the vibrations at Γ, with the response to a field in r²SCAN", "program": "dft", "known_error": "In our tests on six simple semiconductors and halides, the electrons' coupling lay within 20% of the value that follows from measurements in five (listed by Devreese, arXiv:cond-mat/0004497) and was half of it in CuCl (whose measured phonon we took from memory), and holes, edges of d or f bands and compounds of Pb, Bi or Po weren't tested."}, "notes": ["Spin–orbit coupling is left out. Where an edge is made of the levels of Te, other than s levels, it can change that carrier's mass severalfold, and the other values change with the mass.", "Masses are in electron masses, at the polar phonons' energy from each band edge, and α is the Fröhlich coupling. The model leaves out short-range forces, which can trap a carrier whatever its α.", "Here k is in the reciprocal vectors of the cell that is given.", "The remaining notes are on the crystal's structure and ground state.", "r²SCAN+rVV10 puts Cu's and Ag's filled d levels too high, so such a compound's gap is typically 0.6 to 1.1 eV too narrow, and can close."], "caution": "Some of these results are doubtful; see the notes after them.", "structure": {"cell": {"a": 6.547, "b": 15.207, "c": 6.543}, "sites": [["Cs", "4k", 0.25, 0.25, 0.2601], ["Ag", "2a", 0, 0, 0], ["Ag", "2c", 0.5, 0, 0.5], ["Zr", "2b", 0, 0.5, 0], ["Te", "8l", 0.2429, 0.3943, 0.7582]], "relaxed_in": "r²SCAN+rVV10", "starting_structure": "a measured one from the Crystallography Open Database"}, "values": {"electron_frohlich_coupling": null, "electron_polaron_binding_meV": null, "electron_polaron_mass_m_e": null, "hole_frohlich_coupling": null, "hole_polaron_binding_meV": null, "hole_polaron_mass_m_e": null, "mean_longitudinal_polar_phonon_meV": null}, "ground_state": {"method": "r²SCAN+rVV10", "program": "dft", "energy_above_hull_meV_per_atom": 0, "magnetic_order": "none"}, "notes_on_the_results": {"notes": ["A polar vibration is so soft that the coupling depends on small errors in the forces. The lowest polar one lies at 39 cm⁻¹, and its kinetic energy is 45% Ag, 32% Te and 23% Cs. Adding (2.5 meV)² to the square of each vibration's energy changes the coupling by more than our limit of 8%.", "ε∞ is 5.69 and ε₀ is 8.16, and 1/ε∞ − 1/ε₀, as a mean over directions, is 0.0533. The longitudinal polar modes that screen most lie between 7 and 29 meV. One mean stands for them only roughly. Of all this, only ε∞ counts as a value.", "Electrons, at the zone-boundary point k = (0, 1, 0): the conductivity mass is 0.58, and α uses ⟨√m⟩² = 0.59. Summed over the polar modes, α is 1.48, and with a mean phonon of 11 meV the length √(ħ/2mω) is 23.9 Å. The polaron is bound by 17.0 meV, and its mass is 0.76. None of these numbers for the electrons counts as a value, since they rest on that soft vibration.", "Holes, at the zone-boundary point k = (0, 0, 0.5): the conductivity mass is 0.74, and α uses ⟨√m⟩² = 0.79. Summed over the polar modes, α is 1.66, and with a mean phonon of 11 meV the length √(ħ/2mω) is 20.7 Å. The polaron is bound by 19.3 meV, and its mass is 1.1. With the band's anisotropy, the coupling is taken to add to the polaron's mass as α = 1.86 would in a round band. None of these numbers for the holes counts as a value, since they rest on that soft vibration."]}, "run_times": {"this_property": ["r²SCAN+rVV10 finite-difference Γ-point phonons with their ground state (9 atoms, 48 k-points): 58 s on 16 vCPUs (AMD EPYC).", "r²SCAN DFPT permittivity and Born charges with their ground state (9 atoms, 48 k-points, further k-points of its own for the field's response): 34 s on 16 vCPUs (AMD EPYC).", "r²SCAN+rVV10 single point with band energies, 2 runs (9 atoms, 36 k-points, bands at 56 k-points): 12 to 13 s each on 16 vCPUs (AMD EPYC).", "r²SCAN+rVV10 single point with band energies (9 atoms, 36 k-points, bands at 5 k-points): 16 s on 4 vCPUs (AMD EPYC).", "Together these used 32 vCPU-minutes."]}}